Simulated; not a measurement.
{"fragment": "HCOOH", "formula": "CH2O2", "covered_by": "CH2CHCH2*, 3 in the cell, or 2.9 a nm²", "face": "Ru(0001)", "about": "Part of a network of reactions for the thermal atomic layer deposition of Ru on itself. The slab was cut from the crystal at rev-vdW-DF2's lattice (a = 2.711, c = 4.276 Å), and is 6.4 Å thick, with its lowest 50% of atoms held. In rev-vdW-DF2's tests of this slab with Cl, CO and an adatom, a finer k-mesh than the energies' moved an energy of adsorption by up to 0.01 eV (0.5%), a wider cell (where the site was the same) by 0.01 eV (0.6%), and more held layers by 0.07 eV (3.3%), where the percentages are of those energies' mean size.", "method": "Plane-wave PAW DFT in our DFT code. rev-vdW-DF2 made the structures and vibrations, from starts that learned potentials proposed, and r²SCAN+rVV10, optB88-vdW and RPBE are single points on those structures. optB88-vdW is close kin to rev-vdW-DF2, so their agreement shows little. RPBE has no dispersion, so it binds large fragments too weakly, to the slab and to each other. A star marks what is adsorbed. Energies are electronic, with no zero-point energy unless they say so. PET-MAD ran with D3 dispersion. The slab is Ru64, with its lowest 32 atoms held, in a cell of 1.02 nm² by 25 Å, with a dipole correction. Its k-mesh is 2×2 shifted for structures and 3×3 shifted for energies, which are extrapolated from a Gaussian smearing of 0.2 eV. Each energy had a search for lower electronic states. rev-vdW-DF2's also tested for a magnet, and the other methods have spin only where it found one. In a bond or a structure the slab's atoms are marked (s) and the layer's (l), and z is from the slab's highest atom under the layer alone. Atoms count as bonded within 1.22 times the sum of their covalent radii plus 0.1 Å, and hollows of different stacking aren't told apart. Wavenumbers are with the slab held still, so by the reduced mass the stretch of a bond to one of its atoms is too low, by up to about half where that atom is much the lighter. The layer is held still too, so the stretch of a heavy atom's bond to one of its light atoms can be several times too low. The layer's copies are spectators, and whatever the equation names is added to them. Every structure has that same count, which stay whole on the slab but are arranged anew, and its energy is taken against the layer alone, as its own search arranged it, which needn't be the lowest way. What is added can squeeze the spectators into the rest of a small cell, which can cost more than on a wide face at this coverage. Only a metal atom that is added, bare or in a complex, may bond to spectators, and not if one of its ligands is their like. Any other bond to one counts as another species, and so as another step. Whether such a layer would form, or last at a process's temperature, isn't tested here.", "the_layer_alone_in_rev-vdW-DF2": {"copies_by_their_bonds": {"C to 1 Ru (×3)": 2, "C to 1 Ru; C to 2 Ru (×2)": 1}}, "known_errors": ["Against 9 binding energies of H, O and small molecules on Ru, Rh and Ir, derived from measurements, the mean absolute error was 0.33 eV (29% of the mean size) in rev-vdW-DF2, 0.49 (43%) in r²SCAN+rVV10, 0.33 (29%) in optB88-vdW and 0.29 (25%) in RPBE. In rev-vdW-DF2, all of them were too strong. RPBE's error is mostly that of NH₃ and two alkanes, which it binds too weakly or not at all. In rev-vdW-DF2, 7 differences between them of over 0.2 eV (0.61 on average) were 25% off, and 100% had the right sign. So rev-vdW-DF2 missed our pass mark (0.2 eV and 25%, with differences under 50% off and 85% right in sign). Trends between faces are barely tested. No measured case had a halogen, a precursor or a large ligand, or was on Mo or a compound.", "That check is of clean faces. Among spectators only two values were checked, water's binding among O on Ru and CO's barrier to burning among O on Rh (with 0.44 of a layer, against the measured 0.5), and the mean absolute error was 0.18 eV (20% of the mean size) in rev-vdW-DF2, 0.33 (37%) in r²SCAN+rVV10, 0.18 (21%) in optB88-vdW and 0.27 (30%) in RPBE. These are too few for a pass.", "A lower arrangement may exist. A fragment that is no step's reactant has seldom had such a start.", "Of 161 random states and tops on covered faces, a search twice as long from another seed found one lower by over 0.1 eV for 29 (18%), by 1.12 eV at most, and only a higher one for 25. It found one for 1 of the 2 that had none.", "In 14 random cases with no spin in the narrower cells, VASP's r²SCAN+rVV10 gave the saddles' heights over their two ends within 0.008 eV of this program's on average (1.0% of their mean size), and 0.04 eV at worst."], "search": "The learned potential PET-MAD relaxed 72 starts, and then 32 changes to the lowest. Some were set aside, as it broke up (5 starts). Another learned potential relaxed the lowest again. DFT relaxed 5 of the proposed structures.", "reaction": "HCOOH(g) → HCOOH*", "its_energy_eV": {"covered": {"rev-vdW-DF2": -0.79, "r²SCAN+rVV10": -0.97, "optB88-vdW": -0.9, "RPBE": 0.04, "range": "1.01 eV, 150% of their mean size (0.18 eV without RPBE)", "signs": "differ, but only by RPBE's"}, "clean": {"rev-vdW-DF2": -0.84, "r²SCAN+rVV10": -1.02, "optB88-vdW": -0.86, "RPBE": -0.19}}, "rise_from_the_clean_face_eV": {"rev-vdW-DF2": 0.05, "r²SCAN+rVV10": 0.05, "optB88-vdW": -0.04, "RPBE": 0.23, "range": "0.27 eV, of values near zero (0.09 eV without RPBE)", "signs": "differ"}, "in_rev-vdW-DF2": {"bonded": "O to 1 Ru", "bonded_on_the_clean_face": "O to 1 Ru", "bonds_to_the_slab_Å": {"O1–Ru(s)": [2.22]}, "own_bonds_Å": {"O1–C2": 1.24, "C2–H3": 1.1, "C2–O4": 1.31, "O4–H5": 1.05}, "bader_charge_e": -0.14, "bader_charges_e": {"O1": -1.15, "C2": 1.55, "H3": 0.08, "O4": -1.11, "H5": 0.48}, "work_function_eV": {"the_layer_alone": 3.92, "with_it": 3.71}, "wavenumbers_cm-1": "73 86 123 158 225 294 663 758 950 1154 1276 1347 1569 2303 2975", "to_the_nearest_spectators_Å": ["O1–H(l) 2.38", "O1–H(l) 2.69", "O1–H(l) 2.80"], "structure_Å": "O1 0.00 0.00 2.20; C2 0.78 -0.33 3.10; H3 0.57 -0.06 4.15; O4 1.90 -1.00 2.96; H5 2.05 -1.19 1.94; Ru(s) 0.17 -0.29 0.01; H(l) -1.35 -1.93 2.59; H(l) -2.67 0.13 1.94; H(l) -1.01 2.61 2.09"}, "run_times": ["a search for a fragment's layers with the learned potential PET-MAD (136 atoms): 3,846 s on 16 vCPUs (AMD EPYC).", "anneals by molecular dynamics, and relaxations with a learned potential, and not DFT (88 atoms): 125 s on one shared H100.", "relaxations with a learned potential, and not DFT, 2 runs (88 to 93 atoms): 2 s each on one shared H100.", "rev-vdW-DF2 relaxation of a slab in our DFT code, 9 runs (88 to 93 atoms): 64 to 627 s each on 16 vCPUs (AMD EPYC, Intel Xeon).", "rev-vdW-DF2 single point on a slab in our DFT code, with a search for lower electronic states, 4 runs (88 to 93 atoms): 24 to 442 s each on 16 vCPUs (AMD EPYC, Intel Xeon).", "a search for a fragment's poses with the learned potential PET-MAD (69 atoms): 489 s on 16 vCPUs (AMD EPYC).", "a search for a fragment's poses among spectators with the learned potential PET-MAD (93 atoms): 339 s on 16 vCPUs (AMD EPYC).", "r²SCAN+rVV10 single point on a slab in our DFT code, with a search for lower electronic states, 2 runs (88 to 93 atoms): 158 to 234 s each on 16 vCPUs (AMD EPYC).", "optB88-vdW single point on a slab in our DFT code, with a search for lower electronic states, 2 runs (88 to 93 atoms): 54 to 92 s each on 16 vCPUs (AMD EPYC).", "RPBE single point on a slab in our DFT code, with a search for lower electronic states, 2 runs (88 to 93 atoms): 42 to 70 s each on 16 vCPUs (AMD EPYC, Intel Xeon).", "rev-vdW-DF2 force constants of an adsorbate by finite differences in our DFT code (93 atoms): 655 s on 16 vCPUs (Intel Xeon)."]}